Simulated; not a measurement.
{"formula": "Tm6UO12", "space_group": "R-3", "property": "point defect", "of": {"defect": "N on O's site", "site": ["O", "18f", 0.0331, 0.1976, 0.8851]}, "method": {"name": "HSE06 supercell at one k-point, with the atoms held where r²SCAN left them after a search in PBEsol, and corrected for its size", "program": "VASP 6.6.1, with our DFT code for the band gap and the permittivities, and pydefect 0.10.1 for the correction"}, "notes": ["The remaining notes are on the crystal's structure and ground state.", "Tm is calculated as trivalent, with its 4f electrons held in the core, so their moment and levels are left out. Its PAW file is pslibrary's, regenerated with an added f projector that was set by agreement with VASP.", "Tm's empty 4f level may really lie below the conduction band, and narrow the gap.", "Where empty 5f levels set the gap, that in r²SCAN can be far narrower than a hybrid functional's, and we haven't tested it against measurement.", "With spin–orbit coupling a gap in r²SCAN is usually too narrow, so it needn't be nearer the real one than the gap without.", "The ground state's values with spin–orbit coupling are our DFT code's without it, plus the changes that VASP finds in r²SCAN, since our DFT code can't add it with our PAW files that hold 4f electrons in the core."], "caution": "Some of these results are doubtful; see the notes after them.", "values": {"host_band_gap_eV": 3.72, "stable_charges": [3, 2, -1], "further_charges_may_be_stable": true, "transition_levels": [{"charges": "+3/+2", "above_valence_band_eV": 1.11, "below_conduction_band_eV": 2.61}, {"charges": "+2/-1", "above_valence_band_eV": 1.5, "below_conduction_band_eV": 2.21}]}, "structure": {"cell": {"a": 9.787, "c": 9.18}, "sites": [["Tm", "18f", 0.0356, 0.2499, 0.6403], ["U", "3a", 0, 0, 0], ["O", "18f", 0.029, 0.2187, 0.3964], ["O", "18f", 0.0331, 0.1976, 0.8851]], "relaxed_in": "r²SCAN", "starting_structure": "a calculated one from the Open Quantum Materials Database"}, "ground_state": {"method": "r²SCAN", "program": "our DFT code", "energy_above_hull_meV_per_atom": 0, "magnetic_order_without_4f_moments": "none"}, "notes_on_the_results": {"notes": ["Charges from +3 to −1 were calculated, in a supercell of 76 atoms whose images lie 9.8 Å apart. There, at one mean-value k-point, away from Γ, VASP relaxed 18 defect structures with PBEsol, and then, with r²SCAN, the best at each charge that the defect held. A relaxation stops, often at its first step in the second functional, once it is predicted to gain under 4 meV more in the first or 8 meV in the second, and that gain is counted. One that runs out of steps may have up to 50 meV left. The size correction (after Kumagai and Oba) uses a static permittivity of 13.9 to 15.1 by axis. Of two sites it is on the one that is lowest at a charge of −1, by 1.12 eV in PBEsol. Its other charges were started only there, and on another site its levels may differ.", "VASP then ran HSE06 on six of the defect's structures and on the perfect cell, with the atoms held. Those are the states that were stable in r²SCAN or might become so, and the hybrid hasn't tested any other charge. The valence-band top is the perfect cell's highest level, moved by r²SCAN's step from its k-point to the true top, and the gap of 3.7 eV is HSE06's by our DFT code. These values leave out spin–orbit coupling, which narrows the ground state's gap by 0.18 eV. The 4f electrons of Tm are held in the core, so any band edge, level or trapping that they would bring is left out.", "As the Fermi level rises through the gap, the defect's charge goes from +3 to +2, then −1. (+3/+2) lies 1.11 eV above the valence-band top and 2.61 eV below the conduction-band bottom. (+2/−1) lies 1.50 eV above the valence-band top and 2.21 eV below the conduction-band bottom. It takes more than one electron at once, but there the charge +1 lies 0.02 eV higher and 0 lies 0.05 eV higher, so near that a negative U isn't shown.", "Counting from the valence-band top, the study from r²SCAN's energies, in the same gap, has (+3/+2) at 0.90 eV; (+2/0) at 1.39 eV; (0/−1) at 1.62 eV.", "At a charge of −1, it has 1 U at 1.98 Å and 2 Tm at 2.33 Å, where O had 1 U at 2.08 Å and 2 Tm at 2.30 Å. At a charge of +2, with one unpaired electron and 59% of the atoms' spin on one N, it has 1 O at 1.37 Å and 1 Tm at 2.38 Å, where O had 1 U at 2.08 Å and 2 Tm at 2.30 Å (of which 1 Tm is now 2.68 Å away and 1 U is now 2.47 Å away), and lies 0.7 Å off the site, and one O atom has moved 0.8 Å towards the defect's site. At a charge of +3, it has 2 O at 1.45 to 1.48 Å and 1 Tm at 2.44 Å, where O had 1 U at 2.08 Å and 2 Tm at 2.30 Å (of which 1 Tm is now 2.71 Å away and 1 U is now 2.94 Å away), and lies 1.2 Å off the site.", "At a charge of −1, HSE06 leaves a force of 1.0 eV/Å, net of any in the perfect cell, on an atom, so that state might gain up to some tenths of an eV by relaxing.", "Much of the conduction-band bottom lies on U, whose 5f levels r²SCAN misplaces, so the defect's levels are less sure than usual.", "No charge more positive than +3 was calculated, though it may reach one, so a level may be missing. Only the nearest neighbours are listed, so longer bonds may be left out.", "HSE06 often makes so wide a gap too narrow, by a few tenths of an eV or, in the widest, by over 2 eV, so levels may lie further from one edge or both than is given, and one just inside the true gap may be missed.", "The remaining notes are on the crystal's structure and ground state.", "The ground state's band edges weren't searched for again with spin–orbit coupling, so its gap with that may be too wide."], "on_the_method": {"known_error": "Only two deep acceptors' levels were checked, which were 0.06 and 0.13 eV deeper than measured."}}, "run_times": {"this_property": ["Our DFT code, r²SCAN single point (19 atoms, 54 k-points): 11 s on 4 vCPUs (AMD EPYC).", "Our DFT code, HSE06 single point with band energies (19 atoms, 54 k-points, bands at 1 k-point): 93 s on 16 vCPUs (AMD EPYC).", "Our DFT code, r²SCAN single point with band energies (19 atoms, 100 k-points, bands at 4 k-points): 16 s on 4 vCPUs (AMD EPYC).", "Our DFT code, r²SCAN DFPT Γ-point phonons, permittivity and Born charges with their ground state (19 atoms, 81 k-points, 200-point k-mesh for the field's response in a reduced basis): 10 min on 16 vCPUs (AMD EPYC).", "pydefect, finite-size charge corrections, 28 runs: 2 to 4 s each on 4 vCPUs, summing to 65 s.", "Its runs, timed or not, include those on the perfect crystal, and the semilocal search for the defect's structures."]}}